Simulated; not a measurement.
{"formula": "MnGa2Se2S2", "space_group": "P1", "property": "refractive index and optical absorption", "method": {"name": "r²SCAN by independent particles, moved to HSE06's gap, without excitons, local fields, phonons or spin–orbit coupling", "program": "dft", "known_error": "We have no test on magnets, and in our tests on 54 other crystals with direct gaps over 1.2 eV, it missed the refractive index measured below the gap by 3% on average."}, "notes": ["In a magnet one shift for all transitions is crude, and those within an ion's own shell, which colour many such crystals, are missing.", "The onsets share the error of HSE06's gap. In our tests on eight chalcogenides of divalent manganese, HSE06 missed the measured gap by 0.3 eV on average, and was about 1 eV too narrow in the one oxide.", "The remaining notes are on the crystal's structure and ground state.", "r²SCAN can choose the wrong magnetic order, or give one to a crystal that really has none."], "caution": "The crystal's structure or ground state is in some doubt; see the notes after the results.", "structure": {"cell": {"a": 5.564, "b": 5.599, "c": 6.543, "alpha": 114.47, "beta": 114.74, "gamma": 90.1}, "sites": [["Mn", "1a", 0, 0, 0], ["Ga", "1a", 0.259, 0.7622, 0.4985], ["Ga", "1a", 0.4981, 0.5199, 0.9971], ["Se", "1a", 0.1149, 0.1455, 0.726], ["Se", "1a", 0.8683, 0.4003, 0.2699], ["S", "1a", 0.387, 0.8766, 0.2546], ["S", "1a", 0.6096, 0.6309, 0.7425]], "relaxed_in": "r²SCAN", "starting_structure": "a calculated one from the Open Quantum Materials Database"}, "values": {"refractive_index_at_long_wavelengths": 2.41, "electronic_permittivity": 5.79, "refractive_index_at_589_nm": 2.55, "refractive_index_at_589_nm_by_polarisation": {"at 31° from c": 2.52, "at 39° from b": 2.55, "at 51° from b": 2.56}, "birefringence_at_long_wavelengths": 0.035, "birefringence_at_589_nm": 0.043, "abbe_number": 13, "onset_of_direct_absorption_at_1_per_μm_eV": 3.08, "onset_above_band_gap_eV": 0.08, "onset_of_direct_absorption_at_10_per_μm_eV": 3.51, "direct_absorption_at_589_nm_per_μm": 0, "efficiency_of_an_ideal_solar_cell_0.5_μm_thick_by_direct_absorption_percent": 3.7}, "ground_state": {"method": "r²SCAN", "program": "dft", "energy_above_hull_meV_per_atom": 5, "magnetic_order": "antiferromagnetic"}, "notes_on_the_results": {"notes": ["Every transition is moved up by 0.72 eV, which makes the least direct gap 3.01 eV, as in HSE06. That is also its band gap, to within 0.02 eV.", "The transition across r²SCAN's least direct gap is allowed: its Kane energy 2|p|²/m is 1.25 eV, as a mean over polarisations.", "Some polarisation reaches 1 per μm at 3.02 eV, and at 3.26 eV all of them do, a spread of 0.24 eV. The first polarisation lies at 22° from c and the last at 29° from a, 84° apart.", "Up to 10 eV, the mean ε₂, smoothed, has a peak of 8.5 at 6.5 eV.", "Sunlight (AM1.5G) offers 1.9 mA/cm² above the band gap of 3.00 eV, of which a film 500 nm thick on a mirror, with no reflection at its front, absorbs 1.5. With only the radiative loss of a perfect absorber with that gap, a film's efficiency would be 3.7%.", "The remaining notes are on the crystal's structure and ground state.", "Without a U, the gap in r²SCAN of a compound with moments on an open d shell can be several times too narrow."]}, "run_times": {"this_property": ["HSE06 single point with band energies (14 atoms, 24 k-points, bands at 6 k-points, spin-polarised): 1.8 min on 16 vCPUs (AMD EPYC).", "r²SCAN single point with independent-particle optics, 2 runs (14 atoms, 147 k-points, spin-polarised): 51 s (1 k-point for the optics, 35 empty bands) and 25 min (71 empty bands) on 16 vCPUs (AMD EPYC).", "Together these used 7.3 vCPU-hours."]}}